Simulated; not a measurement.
{"formula": "MgTe", "space_group": "P6_3mc", "property": "relaxed structure and ground state", "method": {"name": "B3LYP", "program": "dft", "in_general": "The crystal is relaxed with density functional theory in a plane-wave PAW code, using B3LYP, a hybrid functional that was fitted to molecules, with a fifth of exact exchange, with spin. DFT starts from a learned potential's guess (PET-MAD or PET-OMat) where that lies near the starting structure, and from the starting structure too where the guess goes far. A few collinear magnetic orders are tried wherever a moment survives, and the relaxation keeps the starting symmetry unless such an order lowers it. All this is at 0 K, for perfectly ordered crystals, without zero-point energy, spin–orbit coupling, a Hubbard U or long-range dispersion forces. Here r²SCAN relaxes each crystal first and searches its magnetic orders. B3LYP then relaxes it again on a coarser k-mesh, and its energy is corrected to the usual mesh by the change that r²SCAN shows between the two. In HSE06, where we tested it, that leaves an error of about 2 meV per atom in an insulator, and up to 20 in a metal. Where both functionals give a crystal no moments and a gap of over 0.15 eV, and r²SCAN shows that the coarser mesh displaces its structure, that is corrected in the same way.", "caveats": ["Spin–orbit coupling, which is left out, may narrow this gap. In our tests on 257 tellurides, pooled over methods from PBE and r²SCAN to hybrids and G₀W₀, it took 0.2 eV off the gap in the median, and up to 0.6."]}, "values": {"volume_Å3_per_atom": 34.81, "density_g_per_cm3": 3.62, "formation_energy_eV_per_atom": -1.204, "band_gap_eV": 3.58, "least_direct_gap_eV": 3.58, "magnetic_order": "none"}, "structure": {"cell": {"a": 4.624, "c": 7.521}, "sites": [["Mg", "2b", "1/3", "2/3", 0], ["Te", "2b", "1/3", "2/3", 0.3763]], "relaxed_in": "B3LYP", "starting_structure": "a measured one from the Crystallography Open Database", "before_relaxation": {"space_group": "P6_3mc", "cell": {"a": 4.54, "c": 7.395}, "sites": [["Mg", "2b", "1/3", "2/3", 0], ["Te", "2b", "1/3", "2/3", 0.37]]}}, "measured": ["Measured at an unlisted temperature: a = 4.540 Å and c = 7.395 Å (Klemm and Wahl, Zeitschrift für anorganische und allgemeine Chemie 266, 289, 1951; COD 1538744). The relaxed volume is 5.5% larger. In the measured cell, the relaxed fractional coordinates put every atom within 0.03 Å of its measured place."], "notes_on_the_results": {"notes": ["Relaxed MgTe: space group P6_3mc, 4 atoms in the primitive cell, 34.81 Å³ per atom, 3.62 g/cm³", "Neighbours: Mg has 4 Te at 2.83 Å [MgTe₄ tetrahedron]. Te has 4 Mg at 2.83 Å.", "Formation energy: −1.204 eV per atom, from hcp Mg (space group P6_3/mmc) and trigonal Te (space group P3_121).", "Magnetism: no moments.", "r²SCAN had relaxed the crystal to 33.82 Å³ per atom.", "Band gap (B3LYP): 3.58 eV, direct, at Γ. Spin–orbit coupling, which is left out, may narrow this gap. In our tests on 257 tellurides, pooled over methods from PBE and r²SCAN to hybrids and G₀W₀, it took 0.2 eV off the gap in the median, and up to 0.6. On this structure r²SCAN's gap is 3.02 eV, and direct."]}, "run_times": {"this_calculation": ["r²SCAN single point, 4 runs (4 atoms): from 2 s (48 k-points) to 5 s (75 k-points, spin-polarised) on 4 vCPUs (AMD EPYC), summing to 13 s.", "r²SCAN relaxation (4 atoms, 75 k-points, 4 steps): 4 s on 4 vCPUs (AMD EPYC).", "B3LYP relaxation (4 atoms, 48 k-points, 4 steps): 98 s on 16 vCPUs (Intel Xeon).", "r²SCAN single point with band energies, 2 runs (4 atoms, 75 k-points): 2 s (bands at 3 k-points) and 4 s (bands at 60 k-points) on 4 vCPUs (AMD EPYC).", "B3LYP single point with band energies (4 atoms, 48 k-points, bands at 3 k-points): 22 s on 16 vCPUs (AMD EPYC).", "Together these used 34 vCPU-minutes."]}}